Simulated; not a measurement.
{"formula": "CsRbSr2Bi2", "space_group": "P4mm", "property": "relaxed structure and formation energy", "method": {"name": "r²SCAN+rVV10", "program": "our DFT code"}, "notes": ["A learned potential took the relaxation's first steps, and DFT finished it. No distortion of lower symmetry was looked for, except any that an order of spins or orbitals brings, so the crystal may be unstable against one.", "The values with spin–orbit coupling rest on a further run, with no atom moved. All the others leave it out. In our tests on six compounds, our DFT code and VASP differed by 0.01 eV per atom on average in the coupling's effect on the formation energy.", "The hull is built from a list of measured and predicted phases of these elements, in the same method. Most of those were relaxed by a learned potential and then loosely by DFT, which in a few left the potential's cell as it was.", "Without spin–orbit coupling, which lowers free atoms of Tl, Pb, Bi and Po, the cohesive energy is too high.", "A label such as Bi1 counts that element's sites, in the structure's order.", "Our list of phases has no other structure of this formula, so none was compared.", "Without spin–orbit coupling, the gap in r²SCAN+rVV10 of a compound of Pb, Bi or Po can be far wider than the real one, as it is in PbTe and Bi₂Te₃.", "With spin–orbit coupling a gap in r²SCAN+rVV10 is usually too narrow, so it needn't be nearer the real one than the gap without."], "values": {"formation_energy_eV_per_atom": -0.88, "energy_above_hull_meV_per_atom": 15, "cohesive_energy_eV_per_atom": 2.65, "band_gap_eV": 1.1, "gap_is_direct": false, "least_direct_gap_eV": 1.2, "density_g_per_cm3": 4.67, "volume_Å3_per_atom": 48.09, "magnetic_order": "none", "formation_energy_with_spin_orbit_eV_per_atom": -0.865, "band_gap_with_spin_orbit_eV": 0.8, "least_direct_gap_with_spin_orbit_eV": 0.8, "dimensions_of_bonding": 3, "is_polar": true, "nearest_neighbours_Å": {"Sr–Bi": 3.37, "Rb–Bi": 3.76, "Cs–Bi": 3.8}, "neighbours": {"Cs": "5 Bi (1 at 3.80 and 4 at 4.30 Å), 4 Sr at 4.32 Å and 4 Rb at 4.66 Å [1 more Bi at 5.02 Å]", "Rb": "5 Bi (1 at 3.76 and 4 at 4.31 Å), 4 Sr at 4.34 Å and 4 Cs at 4.66 Å [1 more Bi at 5.06 Å]", "Sr": "4 Bi (2 at 3.37 and 2 at 3.38 Å), 4 Sr at 4.04 Å, 2 Cs at 4.32 Å and 2 Rb at 4.34 Å", "Bi1": "4 Sr at 3.37 Å, 1 Cs at 3.80 Å and 4 Rb at 4.31 Å", "Bi2": "4 Sr at 3.38 Å, 1 Rb at 3.76 Å and 4 Cs at 4.30 Å"}, "lowest_mixture_of_other_formulas": [{"formula": "CsSrBi", "space_group": "P4/nmm", "share_of_atoms": 0.5, "formation_energy_eV_per_atom": -0.908, "structure_is_from": "OQMD"}, {"formula": "RbSrBi", "space_group": "Pnma", "share_of_atoms": 0.5, "formation_energy_eV_per_atom": -0.882, "structure_is_from": "OQMD"}], "energy_above_that_mixture_meV_per_atom": 15}, "structure": {"cell": {"a": 5.72, "c": 8.821}, "sites": [["Cs", "1a", 0, 0, 0], ["Rb", "1b", 0.5, 0.5, 0.2622], ["Sr", "2c", 0.5, 0, 0.6323], ["Bi", "1a", 0, 0, 0.4305], ["Bi", "1b", 0.5, 0.5, 0.836]], "relaxed_in": "r²SCAN+rVV10", "before_relaxation": {"source": "a calculated one from the Open Quantum Materials Database", "space_group": "P4mm", "cell": {"a": 5.677, "c": 9.004}, "sites": [["Cs", "1a", 0, 0, 0], ["Rb", "1b", 0.5, 0.5, 0.2652], ["Sr", "2c", 0.5, 0, 0.632], ["Bi", "1a", 0, 0, 0.4233], ["Bi", "1b", 0.5, 0.5, 0.8423]]}}, "notes_on_the_results": {"notes": ["The formation energy is relative to bcc Cs, bcc Rb, fcc Sr (ferromagnetic in r²SCAN+rVV10, unlike the real metal; the moments lower that metal by about 8 meV per Sr atom) and rhombohedral Bi.", "No moments survive from a start with parallel spins.", "The band gap is indirect, from M to Γ. The least direct gap lies at Γ."], "on_the_method": {"known_error": "On compounds with a large volume per atom in our tests, it missed measured formation enthalpies by 0.06 eV per atom and volumes by 1.7% on average. Its competing phases and elements may have used any of our builds. Put on one zero, their energies agreed within 0.13 meV per atom in nine of ten, but about one magnetic run in fifty ended in another state."}}, "run_times": {"relaxation_and_ground_state": ["The learned potential PET-MAD, first guess at the structure, which DFT may not use (6 atoms): 12 s on 4 vCPUs (AMD EPYC).", "Our DFT code, r²SCAN+rVV10 single point, 2 runs (6 atoms, 36 k-points): 10 s and 19 s (spin-polarised) on 4 vCPUs (Intel Xeon).", "Our DFT code, r²SCAN+rVV10 relaxation (6 atoms, 36 k-points, 6 steps): 24 s on 4 vCPUs (Intel Xeon).", "Our DFT code, r²SCAN+rVV10 relaxation (6 atoms, 150 k-points, 2 steps): 14 s on 16 vCPUs (Intel Xeon).", "Our DFT code, r²SCAN+rVV10 single point with band energies, 2 runs (6 atoms, 36 k-points): 19 s (bands at 22 k-points) and 30 s (bands at 65 k-points) on 4 vCPUs (Intel Xeon).", "Our DFT code, r²SCAN+rVV10+SOC single point with band energies, 2 runs (6 atoms, 36 k-points): 13 s (with a search for the band edges over many further k-points) and 15 s (bands at 9 k-points) on 16 vCPUs (Intel Xeon).", "Together these used 19 vCPU-minutes."]}}